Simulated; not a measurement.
{"formula": "La9In2Al", "space_group": "P4/mmm", "property": "orbital make-up of the electronic states", "method": {"name": "r²SCAN, with Löwdin's projections of the states", "program": "our DFT code", "known_error": "In our tests on 61 crystals, our DFT code and VASP agreed within 0.05 eV on a centre and 1 point on a share nine times in ten, but another choice of orbitals often changes a share by 10 to 60% of itself, and typically moves a centre by 0.1 eV, or by 0.3 for an early metal's d and 0.7 for a metal's p."}, "notes": ["Our DFT code projects the states on free atoms' orbitals, made orthogonal by Löwdin's method, and our own script averages over energy, so counts and shares are approximate.", "A shell's centre is the mean energy of the middle 80% of its filled states, over all its element's atoms, and its marks are the means around their 10% and 90% points. Its count includes its share of the bonds, so a formally empty shell has one too.", "Energies are from the Fermi level, and states are counted down to −12 eV, or −17 for La 5d, In 5s, In 5p and Al 3p. A shell may have gaps between its marks, so its centre is a mean and needn't be a level. Weight in a distant band can pull a mark far out, and the centre too.", "Densities of states are of both spins, and are converged to about 5%, except beside narrow peaks and in dips. Those at the Fermi level are averaged over about 0.1 eV, so beside a steep edge they take in its tail.", "The rest of the states lies in shells that aren't named, such as most elements' outer s, or in no orbital, as between the atoms. Most metals' empty p shells aren't projected on, so their neighbours' counts and shares take in part of that weight.", "The d shell of La is wide enough to take in part of the neighbours' states, so its weight in the filled states and at the Fermi level can be too high.", "The f shell of La is empty in the free atom, so its count is mixed in from other states, and its weight in the filled states and at the Fermi level depends much on the projection.", "These states are calculated without spin–orbit coupling, which would split In 5p."], "caution": "The crystal's structure or ground state is in some doubt; see the notes after the results.", "structure": {"cell": {"a": 5.046, "c": 15.173}, "sites": [["La", "1a", 0, 0, 0], ["La", "2e", 0, 0.5, 0.5], ["La", "2g", 0, 0, 0.3302], ["La", "4i", 0, 0.5, 0.1619], ["In", "2h", 0.5, 0.5, 0.3321], ["Al", "1c", 0.5, 0.5, 0]], "relaxed_in": "r²SCAN", "starting_structure": "a calculated one from the Alexandria database"}, "values": {"filled_shells": {"La 5d": {"electrons_per_atom": 2.3, "centre_eV": -1.05, "lower_mark_eV": -3.3, "upper_mark_eV": -0.2}, "La 4f": {"electrons_per_atom": 0.1, "centre_eV": -0.75, "lower_mark_eV": -2.1, "upper_mark_eV": -0.1}, "In 5s": {"electrons_per_atom": 1.2, "centre_eV": -5.18, "lower_mark_eV": -5.5, "upper_mark_eV": -4.4}, "In 5p": {"electrons_per_atom": 2.1, "centre_eV": -1.2, "lower_mark_eV": -2.0, "upper_mark_eV": -0.4}, "Al 3p": {"electrons_per_atom": 2.1, "centre_eV": -1.17, "lower_mark_eV": -2.0, "upper_mark_eV": -0.4}}, "states_at_the_fermi_level_per_eV_per_atom": 1.3, "mean_states_per_eV_per_atom_in_ranges_from_the_fermi_level": {"−1.5 to 0 eV": 1.28, "−0.3 to 0 eV": 1.09, "0 to 0.3 eV": 1.27, "0 to 1.5 eV": 1.4}, "shares_at_the_fermi_level_percent": {"La 5d": 73, "In 5p": 8, "La 4f": 8, "Al 3p": 4, "the rest": 6}, "states_at_the_fermi_level_per_eV_per_atom_of_its_element": {"La 5d": 1.27, "La 4f": 0.13, "In 5s": 0.009, "In 5p": 0.65, "Al 3p": 0.68}}, "ground_state": {"method": "r²SCAN", "program": "our DFT code", "energy_above_hull_meV_per_atom": 17, "magnetic_order": "ferromagnetic", "kind_of_order_is_decided_in_this_method": false}, "notes_on_the_results": {"notes": ["Within 1.5 eV of the Fermi level the density of states, per eV and atom and averaged over about 0.1 eV, is highest (2.08) at +1.15 eV. Within 1.5 eV of the Fermi level it is lowest (0.90) at −0.30 eV.", "The remaining notes are on the crystal's structure and ground state.", "The magnetic order is undecided, since the lowest states are too close to rank with confidence. DFT often gives a metal weak moments that the real one lacks, so this one's may not be real."]}, "run_times": {"this_property": ["Our DFT code, r²SCAN single point with density of states, 2 runs (12 atoms, 845-point k-mesh for the density of states, spin-polarised): 89 s (147 k-points) and 2.1 min (484 k-points) on 16 vCPUs (AMD EPYC)."]}}